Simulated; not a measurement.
{"formula": "MgSO4", "space_group": "Cmcm", "property": "point defect", "of": {"defect": "F on O's site", "site": ["O", "8f", 0, 0.2493, 0.0621]}, "method": {"name": "r²SCAN supercell at one k-point, searched from several starting structures in PBEsol, corrected for its size, and set against HSE06's band edges", "program": "VASP 6.6.1, with our DFT code for the band edges and the permittivity, and pydefect 0.10.1 for the correction", "known_error": "Twenty donors' levels were 0.15 eV from measured ones on average, but the seven deeper than 0.1 eV were 0.4 off and the worst 1.4, and localised holes were up to 0.8 eV too deep; formation energies were 0.5 eV off for Schottky and Frenkel pairs, nearly all in halides, and a like calculation of neutral oxygen vacancies was 0.8 eV off."}, "notes": ["The remaining notes are on the crystal's structure and ground state.", "The gap in r²SCAN is typically 20 to 30% too narrow, by our tests."], "caution": "Some of these results are doubtful; see the notes after them.", "values": {"host_band_gap_eV": 7.79, "stable_charges": [1, 0, -1], "transition_levels": [{"charges": "+1/0", "above_valence_band_eV": null, "below_conduction_band_eV": null}, {"charges": "0/-1", "above_valence_band_eV": 3.85, "below_conduction_band_eV": 3.94, "kind": "hole localised at the defect"}], "formation_energy_with_fermi_level_at_valence_band_top_eV": {"+1": -1.33, "0": 2.06, "-1": 5.91}, "formation_energy_with_fermi_level_in_mid_gap_eV": 2.01, "growth_for_these_energies": {"favours_the_defect": "most", "chemical_potentials_from_elements_at_0_K_eV": {"F": -2.85, "O": -1.73}, "in_equilibrium_with": ["elemental S", "solid MgS₂O₇ from the Materials Project", "solid MgF₂ from the Materials Project"]}, "unpaired_electrons": {"+1": 0, "0": 1, "-1": 0}}, "structure": {"cell": {"a": 5.184, "b": 7.899, "c": 6.464}, "sites": [["Mg", "4a", 0, 0, 0], ["S", "4c", 0, 0.351, 0.25], ["O", "8f", 0, 0.2493, 0.0621], ["O", "8g", 0.2346, 0.4622, 0.25]], "relaxed_in": "r²SCAN", "starting_structure": "a measured one from the Crystallography Open Database"}, "ground_state": {"method": "r²SCAN", "program": "our DFT code", "energy_above_hull_meV_per_atom": 0, "magnetic_order": "none"}, "notes_on_the_results": {"notes": ["Charges from +1 to −1 were calculated, in a supercell of 96 atoms whose images lie 10.4 Å apart. There, at one mean-value k-point, away from Γ, VASP relaxed ten defect structures with PBEsol, and then, with r²SCAN, the best at each charge that the defect held. A relaxation stops, often at its first step in the second functional, once it is predicted to gain under 4 meV more in the first or 8 meV in the second, and that gain is counted. One that runs out of steps may have up to 50 meV left. The size correction (after Kumagai and Oba) uses a static permittivity of 5.0 to 8.6 by axis. Of two sites it is on the one that is lowest at a charge of +1, by 0.14 eV in PBEsol. Its other charges were started only there, and on another site its levels may differ.", "Aligned by the mean electrostatic potential, HSE06's valence-band top lies 0.87 eV below r²SCAN's, and its conduction-band bottom 0.38 eV above r²SCAN's, whose gap is 6.53 eV with the supercell's settings. Unless it is said below, a deep level stays put while those edges move, so its depth changes by that edge's shift.", "The level (+1/0) isn't settled, since if the localised hole comes out too deep, it comes out too near the valence band. The crossing (+1/−1) doesn't depend on that, and lies 3.62 eV above the valence-band top. At the level (0/−1) the hole is localised on and around one S (one with 3 O neighbours). Its energy is taken from the orbital that it empties, in the distorted cell with that orbital filled, since r²SCAN would spread it out, and moves with the valence-band top from r²SCAN to HSE06. In our tests holes that spread this far over their neighbours came out 0.2 to 0.3 eV too deep in a cell of the usual size.", "At a charge of +1, it has 1 S at 1.60 Å and 1 Mg at 2.18 Å, where O had 1 S at 1.46 Å and 1 Mg at 2.01 Å. At a charge of −1, it has 1 Mg at 1.87 Å, where O had 1 S at 1.46 Å and 1 Mg at 2.01 Å (of which 1 S is now 2.94 Å away), and lies 0.8 Å off the site, and one S atom has moved 0.9 Å away from the defect's site. At a charge of 0 the defect has the localised hole. 38% of its orbital is on one S, with 53% in all on three O nearby. The S's 3 bonds to O, of 1.50 to 1.54 Å, shorten by 0.06 Å. The S moves 0.27 Å relative to those neighbours.", "The following capture's numbers are only for information, and aren't settled, since the carrier is loosely trapped, and in GaN such a one's emission came out 0.8 eV too low. At a charge of 0 the defect can capture an electron from the conduction-band bottom, which frees 3.94 eV. The atoms then move, by 4.3 amu^½ Å in mass-weighted distance, and give 2.13 eV to phonons, so the emission peaks at 1.81 eV. Of that relaxation, 0.47 eV is the correction for the cell's size, mostly for the ions' polarisation beyond it. The motion and its forces are only those within the cell. By the forces that set off that motion, the phonons' mean energy is 93 meV, and so the Huang–Rhys factor is 23. That makes the band 1.05 eV wide at half its height in the cold, and 1.08 eV at 300 K. The two states' parabolas cross 0.38 eV up, which is the classical barrier to capture without light. Any error in HSE06's gap passes into these energies.", "By this method a hole also traps itself in the perfect crystal, by 0.91 eV, so no more than the rest of its depth binds it to the defect.", "These numbers aren't settled, and are only for information. Counted from the valence-band top, the runs put the level (+1/0) at 3.39 eV.", "F₂ and O₂ are taken as no richer than at 1000 K and 1 bar, and all else is at 0 K. With the Fermi level less than 1.33 eV above the valence-band top, or less than 1.88 eV below the conduction-band bottom, its energy is below zero, so it would form until it had pushed the Fermi level back.", "The charge 0 is stable by only 0.23 eV, which is within this method's error, so it may not be stable at all. Only the nearest neighbours are listed, so longer bonds may be left out. HSE06 often makes so wide a gap too narrow, by a few tenths of an eV or, in the widest, by over 2 eV, so levels may lie further from one edge or both than is given, and one just inside the true gap may be missed. The edges' error also passes into the formation energies of charged states, and of those with a shallow or localised carrier."]}, "run_times": {"this_property": ["Our DFT code, r²SCAN single point (12 atoms, 72 k-points): 6 s on 4 vCPUs (AMD EPYC).", "Our DFT code, HSE06 single point with band energies (12 atoms, 48 k-points, bands at 1 k-point): 16 s on 16 vCPUs (AMD EPYC).", "Our DFT code, r²SCAN single point with band energies (12 atoms, 180 k-points, bands at 4 k-points): 10 s on 4 vCPUs (AMD EPYC).", "Our DFT code, r²SCAN DFPT Γ-point phonons, permittivity and Born charges with their ground state (12 atoms, 72 k-points, further k-points of its own for the field's response): 17 s on 16 vCPUs (AMD EPYC).", "pydefect, finite-size charge corrections, 13 runs: 2 to 4 s each on 4 vCPUs, summing to 34 s.", "Its runs, timed or not, include those on the perfect crystal, and any on an element, but not those behind its hull of competing phases."]}}